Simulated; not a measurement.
{"material": "amorphous Sb₅₀Ga₁₃Ge₇S₃₀", "nominal_atomic_percent": {"Ga": 13.0, "Ge": 7.0, "S": 30.0, "Sb": 50.0}, "how_its_cells_were_made": "A learned potential (a NEP) cooled 6 melts of about 100 atoms (starting temperature 1200 K) at 0.7 K/ps, under 0.3 GPa, and another, PET-MAD, annealed them. VASP, in r²SCAN+rVV10 without spin, then relaxed each glass's atoms and volume at 0 K. The melts were cooled under a load, which was chosen to bring six trial glasses near their measured densities. So fast a quench leaves more disorder than a real glass has, and the composition may really crystallise or unmix.", "caution": "Some of these results are doubtful; see the notes after them.", "cell": "Number 4 of 6. One cell's values scatter about the glass's.", "atoms_in_the_cell": {"Ga": 13, "Ge": 7, "S": 31, "Sb": 51}, "structure": {"method": "A learned potential's quench, last relaxed in r²SCAN+rVV10 by our DFT code.", "cubic_cell_side_angstrom": 14.148, "positions_angstrom": {"Ga": [[3.17, 13.32, 10.68], [13.33, 12.98, 10.77], [2.65, 7.12, 8.51], [5.58, 3.42, 1.65], [2.45, 5.1, 1.41], [4.14, 0.67, 0.04], [0.63, 1.41, 10.74], [2.72, 1.84, 3.02], [14.11, 4.32, 13.25], [12.45, 1.64, 12.72], [1.62, 9.82, 10.8], [6.42, 13.26, 12.95], [10.52, 12.91, 12.64]], "Ge": [[6.93, 8.33, 8.89], [8.03, 10.2, 11.77], [13.48, 8.93, 7.52], [7.3, 2.42, 12.93], [6.59, 4.97, 4.69], [5.21, 8.2, 10.78], [1.77, 7.37, 13.21]], "S": [[3.15, 10.17, 4.18], [4.45, 6.05, 7.74], [5.08, 2.74, 13.63], [7.76, 3.78, 2.01], [13.34, 0.48, 9.24], [1.55, 8.17, 6.81], [2.08, 0.13, 4.39], [12.75, 2.95, 0.47], [1.77, 3.94, 3.23], [1.29, 12.0, 10.16], [4.7, 5.54, 1.86], [2.21, 0.79, 1.06], [1.56, 5.76, 9.93], [13.77, 9.03, 9.97], [13.48, 3.24, 11.26], [6.09, 13.97, 1.01], [11.53, 12.57, 0.47], [4.11, 12.92, 12.78], [2.14, 4.01, 13.61], [11.47, 11.74, 10.96], [14.1, 0.06, 12.6], [2.83, 1.37, 10.48], [5.86, 9.76, 12.34], [2.02, 9.62, 12.97], [10.37, 1.0, 12.22], [4.84, 12.42, 9.38], [1.74, 7.24, 1.34], [6.96, 0.73, 11.48], [4.93, 2.16, 3.36], [3.4, 9.11, 9.53], [8.32, 11.97, 13.22]], "Sb": [[7.83, 12.15, 5.49], [4.06, 6.16, 12.2], [14.0, 4.5, 6.68], [11.96, 7.48, 5.32], [6.02, 9.79, 6.74], [12.38, 0.9, 6.04], [13.05, 3.09, 4.34], [6.98, 10.75, 3.07], [13.26, 6.8, 12.91], [9.15, 1.66, 6.17], [10.09, 2.88, 8.94], [11.11, 11.26, 4.16], [8.66, 0.17, 8.64], [5.81, 0.72, 8.35], [8.74, 0.22, 3.74], [1.2, 6.43, 5.02], [7.97, 10.91, 9.21], [11.63, 14.03, 3.41], [10.42, 9.6, 8.41], [11.45, 12.1, 7.02], [0.64, 12.21, 2.19], [7.48, 4.84, 11.65], [10.66, 5.35, 6.87], [5.33, 7.5, 0.28], [9.46, 8.9, 5.8], [9.01, 1.95, 0.87], [2.28, 3.06, 7.3], [9.8, 8.36, 12.58], [3.86, 11.63, 7.19], [14.13, 11.38, 6.61], [5.37, 13.68, 5.78], [10.58, 4.28, 0.24], [12.7, 8.78, 1.28], [3.71, 4.99, 5.6], [9.23, 7.06, 10.0], [13.48, 11.14, 13.98], [8.9, 7.51, 2.63], [5.18, 8.74, 4.21], [10.3, 3.92, 4.39], [13.73, 10.11, 3.9], [10.11, 9.87, 1.48], [13.4, 6.54, 10.01], [4.76, 12.55, 2.71], [1.12, 0.44, 6.61], [10.36, 4.63, 11.42], [2.97, 10.54, 1.73], [7.66, 4.32, 8.73], [11.38, 6.12, 2.75], [7.96, 6.49, 6.63], [8.11, 6.58, 14.11], [6.57, 2.9, 6.43]]}}, "density": {"method": "The volume that VASP's r²SCAN+rVV10 gave after the learned potential's quench.", "known_error": "It was about 4% under the measured density in 32 chalcogenide glasses and films.", "g_per_cm3": 5.05}, "thermal_conductivity": {"method": "Calculated by the harmonic theory of Allen and Feldman, in r²SCAN+rVV10 without spin, by our plane-wave PAW DFT code. That relaxed the cell's atoms again at its volume, to 0.003 eV/Å, and found its force constants by perturbation theory, at 420 eV and Γ. They were interpolated to 4×4×4 wavevectors. The long-ranged forces of the Born charges are left out in this cell, where the filled and empty levels at that k-point, which may be a defect's, lie within 0.5 eV, and the levels there are smeared by 0.05 eV. A mode's diffusivity sums its couplings to the others by the heat flux, and we gave that sum's delta function a Gaussian's standard deviation of 0.43 meV, which is four spacings of the lower half of the modes. The modes have Bose–Einstein statistics, and the structure is frozen at every temperature. Anharmonicity, the long free paths of sound waves, any electrons' heat and a film's interfaces are left out.", "known_error": "It usually reads low, and it failed its check on changes. For about 35 chalcogenide glasses and films at room temperature, it gave a median of about 0.75 of the measured value, and 0.6 to 1.15 for eight in ten. Most bulk selenides read about 0.7, as did Ge₂Sb₂Te₅, the best-measured film, while one laboratory's films and two Te-rich glasses mostly read high. It followed the changes among bulk Ge–Ga–Se glasses, but among like tellurides it did worse than assuming none. Other temperatures are unchecked, and many such glasses soften or crystallise below 600 K.", "at_300_k_w_per_m_k": 0.175, "along_x_y_and_z_at_300_k_w_per_m_k": [0.174, 0.185, 0.167], "by_temperature_w_per_m_k": {"100 K": 0.156, "150 K": 0.166, "200 K": 0.171, "250 K": 0.174, "300 K": 0.175, "400 K": 0.177, "500 K": 0.178, "600 K": 0.178}}, "notes_on_the_results": {"caution": ["Some or all of this glass's cells have partly unmixed, into domains about as wide as a cell. So the values can depend on the cell's size, and needn't be a uniform glass's."]}, "run_times": ["r²SCAN+rVV10 relaxation, perturbation theory and Allen–Feldman sums in our DFT code (102 atoms): 2,948 s on 16 vCPUs (AMD EPYC)."]}